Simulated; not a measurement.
{"formula": "C7H13N3", "space_group": "P-1", "property": "orbital make-up of the electronic states", "method": {"name": "r²SCAN+rVV10, with Löwdin's projections of the states", "program": "our DFT code", "known_error": "In our tests on 61 crystals, our DFT code and VASP agreed within 0.05 eV on a centre and 1 point on a share nine times in ten, but another choice of orbitals often changes a share by 10 to 60% of itself, and typically moves a centre by 0.1 eV, or by 0.3 for an early metal's d and 0.7 for a metal's p."}, "notes": ["Our DFT code projects the states on free atoms' orbitals, made orthogonal by Löwdin's method, and our own script averages over energy, so counts and shares are approximate.", "A shell's centre is the mean energy of the middle 80% of its filled states, over all its element's atoms, and its marks are the means around their 10% and 90% points. Its count includes its share of the bonds, so a formally empty shell has one too.", "What a shell has below the lowest energy that is counted, as in the 2s bands of N, O and F, is left out, so its count can be short.", "Energies are from the valence-band top, and states are counted down to −12 eV. A shell may have gaps between its marks, so its centre is a mean and needn't be a level. Weight in a distant band can pull a mark far out, and the centre too.", "The shares of the highest filled and the lowest empty state are means over any states that are degenerate with them. Those within 0.3 eV can differ, since a flatter band nearby can outweigh that state.", "The rest of the states lies in shells that aren't named, such as most elements' outer s, or in no orbital, as between the atoms.", "The remaining notes are on the crystal's structure and ground state.", "In a crystal of molecules, the gap in r²SCAN+rVV10 was typically 35 to 45% narrower than by G₀W₀ in our tests."], "values": {"filled_shells": {"C 2p": {"electrons_per_atom": 2.8, "centre_eV": -5.76, "lower_mark_eV": -9.1, "upper_mark_eV": -3.3}, "H 1s": {"electrons_per_atom": 0.7, "centre_eV": -5.76, "lower_mark_eV": -9.9, "upper_mark_eV": -2.8}, "N 2p": {"electrons_per_atom": 3.6, "centre_eV": -4.39, "lower_mark_eV": -9.6, "upper_mark_eV": -0.5}}, "shares_within_0.3_eV_of_the_valence_band_top_percent": {"N 2p": 75, "H 1s": 13, "C 2p": 8, "the rest": 4}, "shares_within_0.3_eV_of_the_conduction_band_bottom_percent": {"H 1s": 30, "C 2p": 29, "N 2p": 14, "the rest": 28}, "shares_of_the_highest_filled_state_percent": {"N 2p": 73, "H 1s": 13, "C 2p": 10, "the rest": 3}, "shares_of_the_lowest_empty_state_percent": {"H 1s": 30, "C 2p": 28, "N 2p": 14, "the rest": 28}}, "structure": {"cell": {"a": 5.659, "b": 8.366, "c": 8.379, "alpha": 68.2, "beta": 75.84, "gamma": 72.3}, "sites": [["C", "2i", 0.0134, 0.2732, 0.1567], ["C", "2i", 0.113, 0.255, 0.6725], ["C", "2i", 0.1683, 0.6679, 0.2991], ["C", "2i", 0.1768, 0.9507, 0.6772], ["C", "2i", 0.262, 0.657, 0.7733], ["C", "2i", 0.2769, 0.9643, 0.2107], ["C", "2i", 0.3067, 0.8006, 0.1616], ["H", "2i", 0.0629, 0.3362, 0.017], ["H", "2i", 0.1442, 0.2875, 0.2253], ["H", "2i", 0.1803, 0.2006, 0.799], ["H", "2i", 0.2026, 0.5499, 0.2611], ["H", "2i", 0.2403, 0.6252, 0.4222], ["H", "2i", 0.2096, 0.3591, 0.5901], ["H", "2i", 0.2387, 0.8415, 0.0373], ["H", "2i", 0.3532, 0.1325, 0.4991], ["H", "2i", 0.2821, 0.561, 0.7079], ["H", "2i", 0.3213, 0.9246, 0.3424], ["H", "2i", 0.376, 0.5895, 0.8793], ["H", "2i", 0.409, 0.0414, 0.1225], ["H", "2i", 0.5066, 0.7372, 0.1427], ["N", "2i", 0.0275, 0.0845, 0.197], ["N", "2i", 0.1898, 0.121, 0.5856], ["N", "2i", 0.3494, 0.8138, 0.6541]], "relaxed_in": "r²SCAN+rVV10", "starting_structure": "a measured one from the Crystallography Open Database"}, "ground_state": {"method": "r²SCAN+rVV10", "program": "our DFT code", "energy_above_hull_meV_per_atom": 132, "magnetic_order": "none"}, "notes_on_the_results": {"notes": ["The remaining notes are on the crystal's structure and ground state.", "Its volume ends 8% smaller than in the measured structure from which it began. The calculation leaves out thermal and zero-point expansion."]}, "run_times": {"this_property": ["Our DFT code, r²SCAN+rVV10 single point with density of states (46 atoms, 80 k-points, 704-point k-mesh for the density of states): 91 s on 16 vCPUs (Intel Xeon)."]}}